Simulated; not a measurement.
{"formula": "Y3CoNi2", "space_group": "P4/mmm", "property": "magnetic ground state among collinear orders", "method": {"name": "r²SCAN", "program": "dft", "known_error": "On metals of V to Ni other than oxides and halides in our tests, it told rightly whether a magnet has a net moment or is an antiferromagnet in 82 of 96, made strong magnets' net moments 14% too large on average, and gave moments to 13 of 22 that have no magnetic order. Its competing phases and elements may have used any of our builds. Put on one zero, their energies agreed within 0.13 meV per atom in nine of ten, but about one magnetic run in fifty ended in another state."}, "notes": ["The moments are spins alone, and a site's is that within a sphere whose radius is about 0.4 of its atom's shortest bond.", "A label such as Y2 counts that element's sites, in the structure's order.", "r²SCAN puts the magnetic metals Cr, Fe and Co too low in energy beside many of their compounds, so one that has been made can seem unstable, most of all where that element is among its competing phases.", "Plain r²SCAN's moments in the antiferromagnetic metals that we tested were about right where the measured ones are large, but 1 to 2 μB too high where those are about 2 μB or less. Plain r²SCAN also gives moments, small or large, to many metals that have no magnetic order."], "caution": "Some of these results are doubtful; see the notes after them.", "structure": {"cell": {"a": 3.378, "c": 10.124}, "sites": [["Y", "1a", 0, 0, 0], ["Y", "2g", 0, 0, 0.3333], ["Co", "1d", 0.5, 0.5, 0.5], ["Ni", "2h", 0.5, 0.5, 0.1629]], "relaxed_in": "r²SCAN", "starting_structure": "a calculated one from the Alexandria database"}, "values": {"magnetic_order": "antiferromagnetic", "kind_of_order_is_decided_in_this_method": true, "net_moment_μB_per_formula_unit": 0.0, "site_moments_μB": {"Y2": [0.15, -0.15], "Co": [1.47, -1.47], "Ni": [0.14, -0.14]}, "list_of_orders": [{"order": "parallel spins", "energy_meV_per_magnetic_atom": 0}, {"order": "the ground state's order (spins opposed in none of the Co–Co pairs at 3.39 Å, none at 4.80 Å and all at 10.05 Å)", "energy_meV_per_magnetic_atom": 10.1}, {"order": "spins opposed in 1/4 of the Co–Co pairs at 3.39 Å, half at 4.80 Å and none at 10.05 Å", "energy_meV_per_magnetic_atom": 73}, {"order": "spins opposed in half of the Co–Co pairs at 3.39 Å, all at 4.80 Å and all at 10.05 Å", "energy_meV_per_magnetic_atom": 96}, {"order": "spins opposed in all of the Co–Co pairs at 3.39 Å, none at 4.80 Å and all at 10.05 Å", "energy_meV_per_magnetic_atom": 188}]}, "ground_state": {"method": "r²SCAN", "program": "dft", "energy_above_hull_meV_per_atom": 43}, "notes_on_the_results": {"notes": ["By their coarse meshes of k-points, the list's energies can be several meV off.", "Spins are parallel out to 9.55 Å, and opposed in 1/3 of the Co–Co pairs at 10.13 Å and in half at 10.68 Å. The spins form alternating (001) layers, 10.1 Å apart.", "This is the lowest state found from nine collinear starts. The list's distances and energies, per Co, are from rougher runs with fewer k-points, on the structure relaxed from parallel spins. With the two compared states relaxed and with the full k-points, this state lies 7.7 meV per Co below parallel spins. The list leaves out further states, from +97 up."]}}